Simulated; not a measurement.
{"formula": "TlTh2(PO4)3", "space_group": "C2/c", "property": "relaxed structure and formation energy", "method": {"name": "r²SCAN", "program": "our DFT code", "known_error": "On oxides and halides in our tests, it missed measured formation enthalpies by 0.07 eV per atom and volumes by 1% on average. Its competing phases and elements may have used any of our builds. Put on one zero, their energies agreed within 0.13 meV per atom in nine of ten, but about one magnetic run in fifty ended in another state."}, "notes": ["A learned potential took the relaxation's first steps, and DFT finished it. No distortion of lower symmetry was looked for, except any that an order of spins or orbitals brings, so the crystal may be unstable against one.", "The values with spin–orbit coupling rest on a further run, with no atom moved. All the others leave it out. In our tests on ThN and ThTe, the coupling raised the formation energy by 0.01 eV per atom in our DFT code, but by 0.06 and 0.03 in VASP.", "The hull is built from a list of measured and predicted phases of these elements, in the same method. Most of those were relaxed by a learned potential and then loosely by DFT, which in a few left the potential's cell as it was.", "In our tests the cohesive energies of Th to Cm missed by up to 1 eV per atom.", "Without spin–orbit coupling, which lowers free atoms of Tl, Pb, Bi and Po, the cohesive energy is too high.", "A label such as P1 counts that element's sites, in the structure's order.", "The formation energy is relative to hcp Tl, fcc Th, black P (measured enthalpies usually start from red P or else from white P, which lies higher) and O₂ molecules.", "Our list of phases has no other structure of this formula, so none was compared.", "Thorium has no stable isotope, so this crystal is radioactive.", "The gap in r²SCAN is typically 20 to 30% too narrow, by our tests.", "With spin–orbit coupling a gap in r²SCAN is usually too narrow, so it needn't be nearer the real one than the gap without."], "structure": {"cell": {"a": 17.81, "b": 6.909, "c": 8.179, "beta": 102.3}, "sites": [["Tl", "4e", 0, 0.0908, 0.25], ["Th", "8f", 0.1543, 0.4071, 0.0333], ["P", "4e", 0, 0.5924, 0.25], ["P", "8f", 0.1914, 0.0898, 0.6831], ["O", "8f", 0.0264, 0.2875, 0.9096], ["O", "8f", 0.0716, 0.467, 0.2442], ["O", "8f", 0.1444, 0.0957, 0.1524], ["O", "8f", 0.1548, 0.2551, 0.5714], ["O", "8f", 0.2034, 0.1512, 0.8706], ["O", "8f", 0.2241, 0.4498, 0.3299]], "relaxed_in": "r²SCAN", "before_relaxation": {"source": "a guess, made by putting other elements into another crystal's structure, and relaxing or resizing it with learned potentials", "space_group": "C2/c", "cell": {"a": 17.792, "b": 6.89, "c": 8.155, "beta": 102.32}, "sites": [["Tl", "4e", 0, 0.0927, 0.25], ["Th", "8f", 0.1542, 0.4066, 0.0337], ["P", "4e", 0, 0.5932, 0.25], ["P", "8f", 0.1912, 0.0909, 0.6825], ["O", "8f", 0.0254, 0.2881, 0.9112], ["O", "8f", 0.0722, 0.4682, 0.246], ["O", "8f", 0.1436, 0.0942, 0.151], ["O", "8f", 0.1552, 0.2568, 0.5701], ["O", "8f", 0.2029, 0.152, 0.8704], ["O", "8f", 0.2243, 0.4488, 0.3305]]}}, "values": {"formation_energy_eV_per_atom": -3.008, "energy_above_hull_meV_per_atom": 0, "cohesive_energy_eV_per_atom": 6.24, "band_gap_eV": 5.05, "gap_is_direct": false, "least_direct_gap_eV": 5.08, "density_g_per_cm3": 6.44, "volume_Å3_per_atom": 13.66, "magnetic_order": "none", "formation_energy_with_spin_orbit_eV_per_atom": -2.997, "band_gap_with_spin_orbit_eV": 4.94, "least_direct_gap_with_spin_orbit_eV": 4.94, "dimensions_of_bonding": 3, "is_polar": false, "nearest_neighbours_Å": {"P–O": 1.52, "Th–O": 2.35, "Tl–O": 2.85}, "neighbours": {"Tl": "8 O at 2.85 to 3.22 Å [2 more O at 3.57 Å]", "Th": "9 O at 2.35 to 2.65 Å", "P1 and P2": "4 O at 1.52 to 1.56 Å", "O1": "1 P at 1.53 Å, 1 Th at 2.43 Å and 2 Tl at 2.91 and 3.22 Å", "O2": "1 P at 1.55 Å, 2 Th at 2.53 and 2.65 Å and 1 Tl at 2.90 Å", "O3": "1 P at 1.52 Å, 1 Th at 2.38 Å and 1 Tl at 2.85 Å", "O4": "1 P at 1.52 Å and 1 Th at 2.35 Å", "O5 and O6": "1 P at 1.56 Å and 2 Th at 2.48 to 2.52 Å"}, "shortest_distances_of_other_pairs_Å": {"Tl–P": 3.44}, "lowest_mixture_of_other_formulas": [{"formula": "Th4(PO4)4(P2O7)", "space_group": "Pmc2_1", "share_of_atoms": 0.815, "formation_energy_eV_per_atom": -3.131, "structure_is_from": "the Materials Project"}, {"formula": "Tl3PO4", "space_group": "P6_3", "share_of_atoms": 0.148, "formation_energy_eV_per_atom": -1.68, "structure_is_from": "the Materials Project"}, {"formula": "ThO2", "space_group": "Fm-3m", "share_of_atoms": 0.037, "formation_energy_eV_per_atom": -4.194, "structure_is_from": "the Materials Project"}], "energy_above_that_mixture_meV_per_atom": -53}, "notes_on_the_results": {"notes": ["Through its 8 O, Tl shares faces with 2 Th, edges with 2 Tl and 2 P, and corners with 4 Th and 4 P. Through its 9 O, Th shares a face with 1 Tl, edges with 3 Th and 2 P, and corners with 2 Tl and 5 P. Through its 4 O, P1 shares edges with 2 Tl and 2 Th, and corners with 2 Tl and 2 Th. Through its 4 O, P2 shares an edge with 1 Th, and corners with 1 Tl and 4 Th.", "The relaxed crystal is itself among the listed phases, one built by analogy with a form of KTh₂P₃O₁₂.", "No moments survive from a start with parallel spins.", "The band gap is indirect, from the zone-boundary point k = (1, 0, 0) to a point near k = (0.67, 0, −0.2). At their nearest, the two edges' k-points lie 0.22 Å⁻¹ apart. The least direct gap lies at a point near k = (0.93, 0, −0.08). Here k is in the reciprocal axes of the conventional cell."]}, "run_times": {"relaxation_and_ground_state": ["The learned potential PET-MAD, first guess at the structure, which DFT may not use (36 atoms): 19 s on 4 vCPUs (AMD EPYC).", "Our DFT code, r²SCAN single point (36 atoms, 30 k-points, spin-polarised): 25 s on 16 vCPUs (Intel Xeon).", "Our DFT code, r²SCAN single point (36 atoms, 15 k-points): 29 s on 4 vCPUs (Intel Xeon).", "Our DFT code, r²SCAN relaxation, 2 runs (36 atoms): 23 s (30 k-points, 7 steps) and 49 s (100 k-points, 2 steps) on 16 vCPUs (Intel Xeon).", "Our DFT code, r²SCAN single point with band energies, 3 runs (36 atoms, 30 k-points): from 20 s (bands at 11 k-points) to 37 s (bands at 65 k-points) on 16 vCPUs (Intel Xeon), summing to 91 s.", "Our DFT code, r²SCAN+SOC single point with band energies, 2 runs (36 atoms, 15 k-points): 41 s (bands at 12 k-points) and 56 s (with a search for the band edges over many further k-points) on 16 vCPUs (Intel Xeon).", "Together these used 79 vCPU-minutes."]}}